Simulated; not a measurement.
{"film": "amorphous In–Ga–Zn oxide (In:Ga:Zn = 2:1:1)", "defect": "an oxygen vacancy", "method": "Plane-wave PAW DFT in VASP 6.6.1, with the potentials In_d, Ga_d_GW, Zn, O and H, at 450 eV, in a periodic amorphous cell of about 72 metal atoms, made self-consistent at the one k-point (¼, ¼, ¼). Each run begins with a rough one in PBEsol, which in a charged cell gives a BRMIX warning, as it starts from neutral atoms. Every run is a single point at a structure that r²SCAN relaxed in our DFT code, in a cell that a learned potential had quenched. A defect's structure is a minimum from a search about one site. It needn't be the lowest there, nor its charge the stable one. The cell has one defect for about 100 O, and a uniform background cancels any charge. Its O are matched to the perfect film's by the least movement, which also names any vacant site, and a distance from the defect is from the nearest of that site and its H. The O K edge is the absorption of X-rays by one O's 1s electron, in the dipole approximation, as the mean of three polarisations. The cell is made self-consistent, without spin, with a whole 1s electron or half of one taken from that O and from the cell, in the meta-GGA r²SCAN or LAK. With that density held, the empty levels are found at four special k-points. A line's energy is its level, plus the cost in total energy of the whole hole in the same functional, plus one constant for each method, which puts crystalline ZnO's highest peak at 537.6 eV, the median of seven published spectra, which span 1.1 eV. Lines are Gaussians, 1 eV wide at half height, and there are no vibrations or excitations of a second electron. Everything is for 528 to 548 eV. The edge is where the cross-section first reaches 0.25 Mb, the mean energy is weighted by it, and a peak is a maximum that stands out by 3% of the highest. An initial-state shift is the depth of r²SCAN's 1s level with no hole, less the mean in the perfect cell. For that, the levels of the half of the atoms that lie furthest from the defect are aligned with the perfect cell's. The O is the hydroxyl's, or at a vacancy the one within 4 Å whose level the vacancy changes most, up or down. It's compared with the O at the same site of the perfect film. A film's spectrum would be the mean over all its O. The initial-state shifts aren't corrected for the charged defect's periodic images or background. In, Ga and Zn count as bonded to O within 2.65, 2.35 and 2.5 Å, and to H within 2.45, 2.2 and 2.25, and H to O within 1.3.", "film's_making": "The film is modelled by 8 cubic, periodic and stoichiometric cells of 171 atoms, with no surface and no hydrogen of their own. A learned potential cooled each from a melt, at 10 K/ps from 1,900 to 700 K, at no pressure. r²SCAN relaxed the cells to zero pressure, though a cube keeps a shear stress of about 1 GPa, and aged them: it put a vacancy (neutral, and +2) or a proton at each O, or a hydride beside each metal atom, relaxed, undid that and relaxed again, and kept any form that was over 0.04 eV lower with no O–O or metal–metal bond. A wider search can still find lower ones. A sputtered or ALD film isn't made so, and its structure may differ.", "known_errors": "At three sites in r²SCAN with a whole hole, a 3×3×3 mesh in place of the four k-points changed the cross-section by 1% on average, and moved the edge and peaks by at most 0.1 eV, though a faint peak can come or go. No larger cell was tried, and no second code has repeated a spectrum.", "lab_check": "Six measured peaks of crystalline β-Ga₂O₃, In₂O₃ and Mg(OH)₂ were compared with our nearest ones. On the scale that we had fixed beforehand, from the highest peaks of ZnO and MgO, r²SCAN's with a whole hole were 1.0 eV off on average, or 30% of the peaks' spacing, which misses our bar of 15%. That matched different peaks of MgO, so after seeing the spectra we set the scale here on ZnO alone. On it the miss is 0.5 eV (15%) with a whole hole in either functional, which is no fresh test. Half a hole does as well on the oxides, but gives no separate first peak in the hydroxide. The heights weren't checked, and we found no measured spectrum of a film like these or of a defect.", "series": "O K edges: oxygen vacancies in amorphous In–Ga–Zn oxide (In:Ga:Zn = 2:1:1)", "cell": {"name": "cell 4, site 159", "atoms_with_no_defect": "In36 Ga18 Zn18 O99", "side_Å": 13.0, "film's_density_g/cm³": 6.1}, "charge": "+2", "metals_about_the_vacant_site_in_the_perfect_film": "In3Zn", "atoms_within_4_Å_of_the_defect_or_described_below,_by_their_numbers_in_this_cell,_xyz_in_Å": "the vacant site: 0.00 0.00 0.00; Zn 67: 1.05 -0.70 1.66; O 93: 0.38 -2.11 0.57; In 20: -1.79 1.33 0.04; O 83: 0.33 -0.50 -2.31; O 165: 2.52 -0.32 0.45; O 138: -2.58 -0.56 -0.56; In 34: 2.16 -0.88 -1.53; In 17: -1.51 -2.44 -0.15; O 86: -0.44 2.83 0.80; O 142: -1.52 1.35 -2.17; Ga 49: 0.24 1.32 -2.78; O 87: -2.12 0.91 2.12; O 152: 1.42 2.35 -1.83; O 120: 0.06 -0.48 3.29; In 4: -1.93 -0.66 -2.82; Zn 59: 3.27 1.35 0.87; O 148: -2.49 -2.23 1.63; Ga 44: 1.27 -3.64 -0.05; O 153: -1.96 -2.74 -2.13", "about_this_form": ["The film doesn't go back once this defect is undone, so its changes include a lasting rearrangement."], "O": "atom 120", "is": "the most changed O within 4 Å", "neighbours_(and_how_many_O_each_metal_has)": "Zn at 1.92 Å (4 O), Zn at 2.08 Å (4 O), In at 2.14 Å (5 O), In at 2.15 Å (5 O)", "from_the_defect_Å": 3.33, "in_the_perfect_film": "Zn at 2.00 Å (5 O), Zn at 2.03 Å (4 O), In at 2.11 Å (5 O), In at 2.19 Å (5 O)", "moved_from_there_Å": 0.07, "initial-state_shift_in_r²SCAN_eV": 0.44, "of_which_the_change_from_the_perfect_film_eV": 0.56, "absorption_in_the_perfect_film": {"cross-section_in_Mb_at_every_0.5_eV_from_528_eV": {"r²SCAN, whole hole": "0.00 0.00 0.00 0.00 0.01 0.04 0.13 0.31 0.53 0.72 0.81 0.81 0.74 0.73 0.75 0.64 0.55 0.50 0.47 0.52 0.63 0.70 0.73 0.74 0.73 0.67 0.66 0.66 0.53 0.41 0.42 0.45 0.43 0.41 0.37 0.33 0.31 0.33 0.36 0.38 0.37", "r²SCAN, half a hole": "0.00 0.00 0.00 0.01 0.03 0.09 0.20 0.36 0.58 0.74 0.85 0.86 0.76 0.80 0.84 0.74 0.65 0.59 0.56 0.61 0.70 0.76 0.82 0.87 0.84 0.82 0.87 0.79 0.60 0.54 0.57 0.57 0.53 0.48 0.42 0.39 0.38 0.40 0.42 0.43 0.43", "LAK, whole hole": "0.00 0.00 0.00 0.00 0.02 0.06 0.16 0.34 0.56 0.72 0.79 0.76 0.68 0.71 0.72 0.59 0.52 0.48 0.45 0.50 0.61 0.68 0.70 0.71 0.70 0.65 0.63 0.63 0.52 0.41 0.41 0.44 0.43 0.40 0.36 0.33 0.31 0.33 0.36 0.37 0.37"}, "peaks_in_eV_(and_Mb)": {"r²SCAN, whole hole": "533.2 (0.82), 534.8 (0.76), 539.6 (0.74), 543.5 (0.45)", "r²SCAN, half a hole": "533.3 (0.88), 534.9 (0.84), 539.6 (0.87), 541.1 (0.87), 543.3 (0.58)", "LAK, whole hole": "533.1 (0.79), 534.8 (0.74), 539.6 (0.71), 543.6 (0.44)"}, "edge_eV": {"r²SCAN, whole hole": 531.36, "r²SCAN, half a hole": 531.18, "LAK, whole hole": 531.27}, "mean_energy_eV": {"r²SCAN, whole hole": 538.67, "r²SCAN, half a hole": 538.8, "LAK, whole hole": 538.65}}, "absorption_with_the_defect": {"cross-section_in_Mb_at_every_0.5_eV_from_528_eV": {"r²SCAN, whole hole": "0.00 0.00 0.00 0.00 0.00 0.02 0.07 0.21 0.49 0.76 0.83 0.82 0.83 0.86 0.79 0.62 0.56 0.54 0.49 0.47 0.56 0.71 0.77 0.74 0.66 0.64 0.65 0.69 0.65 0.54 0.45 0.40 0.37 0.38 0.39 0.35 0.32 0.32 0.31 0.33 0.35", "r²SCAN, half a hole": "0.00 0.00 0.00 0.00 0.01 0.05 0.14 0.29 0.51 0.72 0.84 0.89 0.90 0.89 0.86 0.79 0.74 0.64 0.54 0.53 0.65 0.78 0.84 0.80 0.77 0.79 0.86 0.88 0.79 0.67 0.56 0.49 0.49 0.51 0.44 0.38 0.37 0.36 0.38 0.40 0.41", "LAK, whole hole": "0.00 0.00 0.00 0.00 0.01 0.03 0.10 0.30 0.60 0.74 0.73 0.74 0.80 0.84 0.75 0.58 0.53 0.50 0.46 0.46 0.55 0.67 0.73 0.71 0.64 0.62 0.64 0.67 0.63 0.52 0.44 0.39 0.35 0.37 0.37 0.33 0.32 0.31 0.31 0.32 0.35"}, "peaks_in_eV_(and_Mb)": {"r²SCAN, whole hole": "534.5 (0.86), 539.1 (0.77), 541.5 (0.69), 544.9 (0.39)", "r²SCAN, half a hole": "533.8 (0.91), 539.0 (0.84), 541.3 (0.89), 544.3 (0.51)", "LAK, whole hole": "534.5 (0.84), 539.1 (0.74), 541.5 (0.67), 544.8 (0.38)"}, "edge_eV": {"r²SCAN, whole hole": 531.59, "r²SCAN, half a hole": 531.38, "LAK, whole hole": 531.4}, "mean_energy_eV": {"r²SCAN, whole hole": 538.65, "r²SCAN, half a hole": 538.82, "LAK, whole hole": 538.6}}, "change_from_the_perfect_film_eV": {"edge": {"r²SCAN, whole hole": 0.22, "r²SCAN, half a hole": 0.2, "LAK, whole hole": 0.13}, "mean energy": {"r²SCAN, whole hole": -0.03, "r²SCAN, half a hole": 0.02, "LAK, whole hole": -0.05}}, "run_times": ["r²SCAN ground state, with core levels and field gradients, in VASP, 2 runs (170 to 171 atoms): 772 to 924 s each on 16 vCPUs (AMD EPYC, Intel Xeon).", "r²SCAN single point with a core hole, and its absorption at that density, in VASP, 2 runs (170 to 171 atoms): 1,472 to 1,899 s each on 16 vCPUs (Intel Xeon).", "r²SCAN single point with half a core hole, and its absorption at that density, in VASP, 2 runs (170 to 171 atoms): 1,516 to 2,020 s each on 16 vCPUs (AMD EPYC).", "LAK single point with a core hole, and its absorption at that density, in VASP, 2 runs (170 to 171 atoms): 2,128 to 2,292 s each on 16 vCPUs (AMD EPYC, Intel Xeon).", "LAK ground state, with core levels and field gradients, in VASP, 2 runs (170 to 171 atoms): 632 to 873 s each on 16 vCPUs (AMD EPYC)."]}